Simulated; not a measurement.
{"formula": "Y3MgRh8", "space_group": "R3m", "property": "relaxed structure and formation energy", "method": {"name": "r²SCAN", "program": "dft", "known_error": "On alloys and other crystals with few anions or none in our tests, it missed measured formation enthalpies by 0.05 eV per atom and volumes by 1.5% on average. Its competing phases and elements may have used any of our builds. Put on one zero, their energies agreed within 0.13 meV per atom in nine of ten, but about one magnetic run in fifty ended in another state."}, "notes": ["A learned potential took the relaxation's first steps, and DFT finished it. No distortion of lower symmetry was looked for, except any that an order of spins or orbitals brings, so the crystal may be unstable against one.", "The hull is built from a list of measured and predicted phases of these elements, in the same method. Most of those were relaxed by a learned potential and then loosely by DFT, which in a few left the potential's cell as it was.", "In our tests the cohesive energies of 22 transition metals missed by 0.4 eV per atom on average, and a compound carries its elements' errors in proportion.", "The states at the Fermi level are averaged over about 0.1 eV.", "A label such as Y1 counts that element's sites, in the structure's order.", "The formation energy is relative to hcp Y (ferromagnetic in r²SCAN, unlike the real metal; the moments lower that metal by about 40 meV per Y atom), hcp Mg and fcc Rh.", "Our list of phases has no other structure of this formula, so none was compared."], "values": {"formation_energy_eV_per_atom": -0.668, "energy_above_hull_meV_per_atom": 0, "cohesive_energy_eV_per_atom": 5.47, "band_gap_eV": 0.0, "states_at_fermi_level_per_eV_per_atom": 0.56, "unenhanced_sommerfeld_coefficient_mJ_per_K2_per_mol_of_atoms": 1.31, "density_g_per_cm3": 8.97, "volume_Å3_per_atom": 17.18, "magnetic_order": "none", "dimensions_of_bonding": 3, "is_polar": true, "nearest_neighbours_Å": {"Rh–Rh": 2.61, "Y–Rh": 3.0, "Mg–Rh": 3.02}, "neighbours": {"Y1": "12 Rh (3 at 3.00, 3 at 3.07 and 6 at 3.12 Å), 3 Mg at 3.18 Å and 1 Y at 3.29 Å", "Y2": "12 Rh (6 at 3.08, 3 at 3.09 and 3 at 3.12 Å) and 4 Y (3 at 3.27 and 1 at 3.29 Å)", "Y3": "12 Rh (6 at 3.04, 3 at 3.11 and 3 at 3.20 Å), 1 Mg at 3.17 Å and 3 Y at 3.27 Å", "Mg": "12 Rh (3 at 3.02, 3 at 3.08 and 6 at 3.11 Å) and 4 Y (1 at 3.17 and 3 at 3.18 Å)", "Rh1": "6 Rh (3 at 2.61 and 3 at 2.62 Å), 3 Y at 3.07 Å and 3 Mg at 3.08 Å [icosahedron]", "Rh2": "6 Rh (3 at 2.64 and 3 at 2.65 Å) and 6 Y (3 at 3.09 and 3 at 3.11 Å) [icosahedron]", "Rh3": "6 Rh (1 at 2.62, 4 at 2.63 and 1 at 2.64 Å), 1 Mg at 3.02 Å and 5 Y (2 at 3.08, 2 at 3.12 and 1 at 3.20 Å) [icosahedron]", "Rh4": "6 Rh at 2.61 to 2.65 Å, 4 Y (1 at 3.00, 2 at 3.04 and 1 at 3.12 Å) and 2 Mg at 3.11 Å [icosahedron]"}, "lowest_mixture_of_other_formulas": [{"formula": "YRh2", "space_group": "Fd-3m", "share_of_atoms": 0.5, "formation_energy_eV_per_atom": -0.774, "structure_is_from": "the Materials Project"}, {"formula": "YMgRh4", "space_group": "F-43m", "share_of_atoms": 0.5, "formation_energy_eV_per_atom": -0.555, "structure_is_from": "Alexandria"}], "energy_above_that_mixture_meV_per_atom": -3}, "structure": {"cell": {"a": 5.263, "c": 25.787}, "sites": [["Y", "3a", 0, 0, 0], ["Y", "3a", 0, 0, 0.1276], ["Y", "3a", 0, 0, 0.5078], ["Mg", "3a", 0, 0, 0.6306], ["Rh", "3a", 0, 0, 0.3157], ["Rh", "3a", 0, 0, 0.8159], ["Rh", "9b", 0.1669, 0.8331, 0.3986], ["Rh", "9b", 0.1672, 0.8328, 0.8999]], "relaxed_in": "r²SCAN", "before_relaxation": {"source": "a calculated one from the Alexandria database", "space_group": "R3m", "cell": {"a": 5.302, "c": 26.062}, "sites": [["Y", "3a", 0, 0, 0], ["Y", "3a", 0, 0, 0.1278], ["Y", "3a", 0, 0, 0.5075], ["Mg", "3a", 0, 0, 0.6302], ["Rh", "3a", 0, 0, 0.3158], ["Rh", "3a", 0, 0, 0.8159], ["Rh", "9b", 0.1669, 0.8331, 0.3987], ["Rh", "9b", 0.1671, 0.8329, 0.8999]]}}, "notes_on_the_results": {"notes": ["The relaxed crystal is itself among the listed phases, one from Alexandria.", "No lower state came from starting with parallel spins."]}, "run_times": {"relaxation_and_ground_state": ["The learned potential PET-MAD, first guess at the structure, which DFT may not use (12 atoms): 12 s on 4 vCPUs (Intel Xeon).", "r²SCAN single point, 5 runs (12 atoms): from 11 s (196 k-points, light settings) to 22 s (500 k-points) on 4 vCPUs (AMD EPYC), summing to 86 s.", "r²SCAN relaxation, 2 runs (12 atoms): 11 s (196 k-points, 5 steps) and 18 s (500 k-points, 3 steps) on 16 vCPUs.", "r²SCAN single point with band energies (12 atoms, 256 k-points, bands at 150 k-points): 30 s on 16 vCPUs (Intel Xeon).", "Together these used 22 vCPU-minutes."]}}